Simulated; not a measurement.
{"formula": "TiMnRhGa", "space_group": "I-4m2", "property": "orbital make-up of the electronic states", "method": {"name": "r²SCAN, with Löwdin's projections of the states", "program": "our DFT code", "known_error": "In our tests on 61 crystals, our DFT code and VASP agreed within 0.05 eV on a centre and 1 point on a share nine times in ten, but another choice of orbitals often changes a share by 10 to 60% of itself, and typically moves a centre by 0.1 eV, or by 0.3 for an early metal's d and 0.7 for a metal's p."}, "notes": ["Our DFT code projects the states on free atoms' orbitals, made orthogonal by Löwdin's method, and our own script averages over energy, so counts and shares are approximate.", "A shell's centre is the mean energy of the middle 80% of its filled states, over all its element's atoms, and its marks are the means around their 10% and 90% points. Its count includes its share of the bonds, so a formally empty shell has one too.", "Energies are from the valence-band top, and states are counted down to −12 eV, or −17 for Ti 3d, Ga 4s and Ga 4p. A shell may have gaps between its marks, so its centre is a mean and needn't be a level. Weight in a distant band can pull a mark far out, and the centre too.", "The shares of the highest filled and the lowest empty state are means over any states that are degenerate with them. Those within 0.3 eV can differ, since a flatter band nearby can outweigh that state.", "The rest of the states lies in shells that aren't named, such as most elements' outer s, or in no orbital, as between the atoms. Most metals' empty p shells aren't projected on, so their neighbours' counts and shares take in part of that weight.", "The remaining notes are on the crystal's structure and ground state.", "r²SCAN can choose the wrong magnetic order, or give one to a crystal that really has none."], "caution": "The crystal's structure or ground state is in some doubt; see the notes after the results.", "structure": {"cell": {"a": 4.423, "c": 5.845}, "sites": [["Ti", "2a", 0, 0, 0], ["Mn", "2c", 0, 0.5, 0.25], ["Rh", "2d", 0, 0.5, 0.75], ["Ga", "2b", 0, 0, 0.5]], "relaxed_in": "r²SCAN", "starting_structure": "a calculated one from the Open Quantum Materials Database"}, "values": {"filled_shells": {"Ti 3d": {"electrons_per_atom": 2.9, "centre_eV": -2.21, "lower_mark_eV": -5.0, "upper_mark_eV": -0.3}, "Mn 3d": {"electrons_per_atom": 5.6, "centre_eV": -2.99, "lower_mark_eV": -4.5, "upper_mark_eV": -0.8}, "Rh 4d": {"electrons_per_atom": 8.3, "centre_eV": -3.21, "lower_mark_eV": -4.8, "upper_mark_eV": -1.7}, "Ga 4s": {"electrons_per_atom": 1.2, "centre_eV": -7.57, "lower_mark_eV": -8.9, "upper_mark_eV": -3.0}, "Ga 4p": {"electrons_per_atom": 2.8, "centre_eV": -3.41, "lower_mark_eV": -5.6, "upper_mark_eV": -0.8}}, "shares_within_0.3_eV_of_the_valence_band_top_percent": {"Ti 3d": 36, "Mn 3d": 31, "Rh 4d": 14, "Ga 4p": 13, "Ga 4s": 1, "the rest": 5}, "shares_within_0.3_eV_of_the_conduction_band_bottom_percent": {"Mn 3d": 41, "Ti 3d": 36, "Rh 4d": 12, "Ga 4p": 4, "Ga 4s": 1, "the rest": 7}, "shares_of_the_highest_filled_state_percent": {"Ti 3d": 39, "Mn 3d": 34, "Rh 4d": 12, "Ga 4p": 10, "the rest": 5}, "shares_of_the_lowest_empty_state_percent": {"Ti 3d": 46, "Mn 3d": 35, "Rh 4d": 7, "Ga 4p": 3, "Ga 4s": 1, "the rest": 8}}, "ground_state": {"method": "r²SCAN", "program": "our DFT code", "energy_above_hull_meV_per_atom": 28, "magnetic_order": "antiferromagnetic"}, "notes_on_the_results": {"notes": ["The remaining notes are on the crystal's structure and ground state.", "The crystal's relaxation began in space group F-43m with 4 atoms in the primitive cell, and didn't keep that symmetry.", "Calculated moments can open a gap as narrow as this crystal's in one that is really a metal, as r²SCAN's do in TaSe₂, though a real gap may also be wider."]}, "run_times": {"this_property": ["Our DFT code, r²SCAN single point with density of states (16 atoms, 6×6×6 k-mesh, 10×10×10 k-mesh for the density of states, spin-polarised): 64 s on 16 vCPUs (AMD EPYC)."]}}